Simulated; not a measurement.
{"formula": "TmPO4", "space_group": "I4_1/amd", "property": "relaxed structure and ground state", "method": {"name": "RPBE", "program": "our DFT code", "in_general": "The crystal is relaxed with density functional theory in our DFT code, a plane-wave PAW code, using RPBE, a GGA functional, with spin. DFT starts from a learned potential's guess (PET-MAD or PET-OMat) where that lies near the starting structure, and from the starting structure too where the guess goes far. A few collinear magnetic orders are tried wherever a moment survives, and the relaxation keeps the starting symmetry unless such an order lowers it. All this is at 0 K, for perfectly ordered crystals, without zero-point energy, spin–orbit coupling, a Hubbard U or long-range dispersion forces.", "caveats": ["Holding 4f in the core can leave false steps in formation energy against La and Lu, which keep it in the valence. We haven't measured them in RPBE. A frozen 4f shell overstates the lanthanides' contraction. In our r²SCAN tests against measured cells, insulators' volumes were typically 2% too large with Pr or Nd and 1 to 2% too small with Dy to Tm, against 0.5% too large with Y, La or Lu.", "Our PAW files hold the 4f electrons of Tm in the core, as those of a trivalent ion, so its 4f moments and levels are left out unless a method treats that shell by name."]}, "notes": ["Tm is calculated as trivalent, with its 4f electrons held in the core, so their moment and levels are left out. Its PAW file is pslibrary's, regenerated by Quantum ESPRESSO 7.5's atomic code with an added f projector that was set by agreement with VASP.", "Holding 4f in the core can leave false steps in formation energy against La and Lu, which keep it in the valence. We haven't measured them in RPBE. A frozen 4f shell overstates the lanthanides' contraction. In our r²SCAN tests against measured cells, insulators' volumes were typically 2% too large with Pr or Nd and 1 to 2% too small with Dy to Tm, against 0.5% too large with Y, La or Lu."], "structure": {"origin_choice": 2, "cell": {"a": 6.978, "c": 6.023}, "sites": [["Tm", "4a", 0, 0.75, 0.125], ["P", "4b", 0, 0.25, 0.375], ["O", "16h", 0, 0.0757, 0.2119]], "relaxed_in": "RPBE", "starting_structure": "a measured one from the Crystallography Open Database", "before_relaxation": {"space_group": "I4_1/amd", "origin_choice": 2, "cell": {"a": 6.829, "c": 5.98}, "sites": [["Tm", "4a", 0, 0.75, 0.125], ["P", "4b", 0, 0.25, 0.375], ["O", "16h", 0, 0.072, 0.213]]}}, "values": {"volume_Å3_per_atom": 12.22, "density_g_per_cm3": 5.98, "formation_energy_eV_per_atom": -2.848, "band_gap_eV": 5.88, "least_direct_gap_eV": 5.88, "magnetic_order_without_4f_moments": "none"}, "measured": ["Measured at an unlisted temperature: a = 6.829 Å and c = 5.980 Å (Ni et al., American Mineralogist 80, 21, 1995; COD 9001659). The relaxed volume is 5.2% larger. In the measured cell, the relaxed fractional coordinates put every atom within 0.03 Å of its measured place."], "notes_on_the_results": {"notes": ["Relaxed TmPO₄: space group I4_1/amd, 12 atoms in the primitive cell, 12.22 Å³ per atom, 5.98 g/cm³", "Neighbours: Tm has 8 O (4 at 2.33 and 4 at 2.37 Å) [distorted TmO₈ triangular dodecahedron]. P has 4 O at 1.56 Å. O has 1 P at 1.56 Å and 2 Tm at 2.33 and 2.37 Å. The shortest Tm–Tm distance is 3.80 Å.", "Formation energy: −2.848 eV per atom, from hcp Tm (space group P6_3/mmc), black P (space group Cmce; measured enthalpies start from red P or else from white P, which lies higher) and O₂ molecules.", "Magnetism: no moments survive from a start with parallel spins. Tm's 4f moment is left out, since its 4f electrons are held in the core.", "Band gap (RPBE): 5.88 eV, direct, at Γ."]}, "run_times": {"this_calculation": ["Our DFT code, RPBE single point, 2 runs (12 atoms): 4 s (256 k-points) and 5 s (4×4×4 k-mesh, spin-polarised) on 4 vCPUs (AMD EPYC).", "Our DFT code, RPBE relaxation (12 atoms, 4×4×4 k-mesh, 9 steps): 17 s on 4 vCPUs (AMD EPYC).", "Our DFT code, RPBE single point with band energies, 3 runs (12 atoms, 4×4×4 k-mesh): from 2 s (bands at 9 k-points) to 5 s (bands at 60 k-points) on 4 vCPUs (AMD EPYC), summing to 10 s.", "Together these used 2.4 vCPU-minutes."]}}